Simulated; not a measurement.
{"formula": "C27H41NO8S", "space_group": "P1", "property": "band gap", "method": {"name": "HSE06, without phonons or spin–orbit coupling, but for the values that name the coupling", "program": "dft", "known_error": "In our tests on crystals of molecules or rare-gas atoms, HSE06's gap was 2 to 4.6 eV narrower than our G₀W₀'s and 3.8 narrower than one measured band gap, though 0.3 above one edge of absorption."}, "notes": ["Coordinates of k are in the reciprocal axes of the conventional cell."], "caution": "The crystal's structure or ground state is in some doubt; see the notes after the results.", "structure": {"cell": {"a": 5.961, "b": 9.18, "c": 13.043, "alpha": 90.05, "beta": 98.72, "gamma": 108.33}, "sites": [["C", "1a", 0, 0, 0], ["C", "1a", 0.0226, 0.513, 0.9809], ["C", "1a", 0.1118, 0.4627, 0.0858], ["C", "1a", 0.1404, 0.3085, 0.5278], ["C", "1a", 0.1955, 0.668, 0.9591], ["C", "1a", 0.1484, 0.3711, 0.3475], ["C", "1a", 0.2237, 0.2417, 0.6217], ["C", "1a", 0.2304, 0.305, 0.4349], ["C", "1a", 0.254, 0.0952, 0.046], ["C", "1a", 0.325, 0.1304, 0.6265], ["C", "1a", 0.402, 0.067, 0.726], ["C", "1a", 0.3941, 0.6659, 0.7101], ["C", "1a", 0.5179, 0.236, 0.1898], ["C", "1a", 0.5427, 0.7171, 0.3028], ["C", "1a", 0.6335, 0.0287, 0.7288], ["C", "1a", 0.6142, 0.9808, 0.3793], ["C", "1a", 0.6377, 0.7787, 0.7013], ["C", "1a", 0.7065, 0.9617, 0.832], ["C", "1a", 0.7169, 0.8785, 0.3225], ["C", "1a", 0.7683, 0.519, 0.9723], ["C", "1a", 0.7812, 0.7085, 0.6428], ["C", "1a", 0.8506, 0.9086, 0.1528], ["C", "1a", 0.8869, 0.4489, 0.4431], ["C", "1a", 0.9226, 0.0729, 0.9006], ["C", "1a", 0.9615, 0.8841, 0.3792], ["C", "1a", 0.9669, 0.3816, 0.5304], ["C", "1a", 0.9777, 0.4445, 0.3514], ["H", "1a", -0.0066, 0.3528, 0.1053], ["H", "1a", 0.0722, 0.0982, 0.857], ["H", "1a", 0.0312, 0.8021, 0.3455], ["H", "1a", 0.087, 0.9998, 0.3785], ["H", "1a", 0.1241, 0.714, 0.8889], ["H", "1a", 0.1244, 0.5506, 0.1448], ["H", "1a", 0.2217, 0.7485, 0.025], ["H", "1a", 0.194, 0.2873, 0.6937], ["H", "1a", 0.2207, 0.3683, 0.2764], ["H", "1a", 0.2907, 0.4529, 0.0878], ["H", "1a", 0.2624, 0.9614, 0.7406], ["H", "1a", 0.3704, 0.659, 0.9504], ["H", "1a", 0.295, 0.7169, 0.7548], ["H", "1a", 0.2896, 0.6316, 0.6329], ["H", "1a", 0.3701, 0.253, 0.4326], ["H", "1a", 0.3497, 0.0785, 0.5558], ["H", "1a", 0.4263, 0.1493, 0.7908], ["H", "1a", 0.3708, 0.7203, 0.2617], ["H", "1a", 0.4445, 0.9823, 0.3349], ["H", "1a", 0.4139, 0.5633, 0.7474], ["H", "1a", 0.5099, 0.2546, 0.2711], ["H", "1a", 0.5665, 0.3449, 0.1521], ["H", "1a", 0.5122, 0.6654, 0.3769], ["H", "1a", 0.5545, 0.9243, 0.875], ["H", "1a", 0.5837, 0.9369, 0.4555], ["H", "1a", 0.6447, 0.1752, 0.1819], ["H", "1a", 0.611, 0.645, 0.2578], ["H", "1a", 0.6405, 0.408, 0.9846], ["H", "1a", 0.7106, 0.5557, 0.8961], ["H", "1a", 0.7388, 0.0978, 0.3908], ["H", "1a", 0.6789, 0.6656, 0.5661], ["H", "1a", 0.7759, 0.1316, 0.7136], ["H", "1a", 0.7657, 0.6025, 0.0317], ["H", "1a", 0.7292, 0.2068, 0.9526], ["H", "1a", 0.7539, 0.5057, 0.4467], ["H", "1a", 0.8157, 0.6124, 0.6841], ["H", "1a", 0.898, 0.3863, 0.6024], ["H", "1a", 0.9503, 0.7947, 0.634], ["H", "1a", 0.919, 0.5001, 0.2839], ["H", "1a", 0.9462, 0.8586, 0.46], ["H", "1a", 1.0004, 0.8844, 0.9806], ["O", "1a", 0.2789, 0.143, 0.1441], ["O", "1a", 0.4143, 0.1241, 0.9946], ["O", "1a", 0.6125, 0.9126, 0.6515], ["O", "1a", 0.7367, 0.9507, 0.2205], ["O", "1a", 0.7735, 0.8345, 0.8018], ["O", "1a", 0.8358, 0.9954, 0.0696], ["O", "1a", 0.8935, 0.414, 0.7819], ["O", "1a", 0.9502, 0.8119, 0.1595], ["N", "1a", 0.8853, 0.216, 0.9265], ["S", "1a", 0.0339, 0.3774, 0.8771]], "relaxed_in": "r²SCAN+rVV10", "starting_structure": "a measured one from the Crystallography Open Database"}, "values": {"band_gap_eV": 4.48, "gap_type": "direct", "valence_top_at": "zone-boundary point k = (−0.5, 0.5, 0.5)", "conduction_bottom_at": "zone-boundary point k = (−0.5, 0.5, 0.5)", "least_direct_gap_eV": 4.48, "band_gap_with_spin_orbit_eV": 4.48}, "ground_state": {"method": "r²SCAN+rVV10", "program": "dft", "energy_above_hull_meV_per_atom": 164, "band_gap_eV": 3.71, "magnetic_order": "none"}, "notes_on_the_results": {"notes": ["The valence bands are as high at the zone-boundary point k = (0.5, −0.5, 0), to within 0.01 eV.", "Spin–orbit coupling doesn't change the gap in r²SCAN on this structure, and so is taken not to change HSE06's.", "The remaining notes are on the crystal's structure and ground state.", "The crystal's relaxation moved far from the starting structure.", "Its volume ends 9% smaller than in the measured structure from which it began. The calculation leaves out thermal and zero-point expansion."]}, "run_times": {"this_property": ["HSE06 single point with band energies (78 atoms, 12 k-points, bands at 6 k-points): 57 s on 32 vCPUs (Intel Xeon).", "r²SCAN single point, 2 runs (78 atoms): 13 s (16 k-points) and 31 s (72 k-points) on 16 vCPUs (AMD EPYC).", "r²SCAN single point with band energies, 2 runs (78 atoms, 16 k-points): 29 s (bands at 33 k-points) and 59 s (bands at 88 k-points) on 16 vCPUs (AMD EPYC).", "r²SCAN+SOC single point with band energies (78 atoms, 16 k-points, with a search for the band edges over many further k-points): 5.9 min on 16 vCPUs (Intel Xeon).", "Together these used 2.7 vCPU-hours.", "Of these, the runs added for a study of the band edges with spin–orbit coupling (methods run: r²SCAN, r²SCAN+SOC) used 2.2 vCPU-hours.", "A calculation may also rest on runs that weren't added for it."]}}